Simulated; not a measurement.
{"formula": "BaAg2HfF8", "space_group": "P2/m", "property": "Bader charges", "method": {"name": "r²SCAN, with Bader's analysis of the density", "program": "our DFT code", "known_error": "In our tests on over 100 crystals, our DFT code's and VASP's mean charges of an element differed by 0.01 e in the median, and by about 0.3 e at most, in perchlorates, where our DFT code's match a calculation with all the electrons."}, "notes": ["A Bader charge is not an oxidation state: in a salt it's usually smaller, and in an alloy it also counts how the atoms share the space.", "Our own script averages the atoms' charges, and gives any maximum of the density on a bond between two like atoms of a non-metal or metalloid to those atoms.", "The values leave out spin–orbit coupling.", "The remaining notes are on the crystal's structure and ground state.", "r²SCAN puts Cu's and Ag's filled d levels too high, so such a compound's gap is typically 1 to 2 eV too narrow, and can close."], "values": {"mean_charges_e": {"Ag": 0.8, "Ba": 1.73, "Hf": 2.91, "F": -0.78}, "mean_basin_volumes_Å3": {"Ag": 20.7, "Ba": 24.5, "Hf": 9.8, "F": 14.7}}, "structure": {"cell": {"a": 4.454, "b": 7.858, "c": 5.586, "beta": 95.83}, "sites": [["Ag", "2i", 0, 0.2472, 0], ["Ba", "1g", 0.5, 0, 0.5], ["Hf", "1h", 0.5, 0.5, 0.5], ["F", "2m", -0.0207, 0, 0.2459], ["F", "2n", 0.1121, 0.5, 0.2834], ["F", "4o", 0.3922, 0.3061, 0.7121]], "relaxed_in": "r²SCAN", "starting_structure": "a calculated one from the Alexandria database"}, "ground_state": {"method": "r²SCAN", "program": "our DFT code", "energy_above_hull_meV_per_atom": 97, "magnetic_order": "none"}, "run_times": {"this_property": ["Our DFT code, r²SCAN single point with Bader charges (12 atoms, 216 k-points): 27 s on 4 vCPUs (AMD EPYC)."]}}